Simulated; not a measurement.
{"formula": "Cu3AuSn", "space_group": "P2_13", "property": "Mössbauer parameters", "of": {"nucleus": "119Sn"}, "method": {"name": "r²SCAN", "program": "dft", "known_error": "In our tests its isomer shifts missed 27 measured ones by 0.12 mm/s on average, and its splittings were typically a quarter off, and too large for tin(II)."}, "notes": ["The parameters are for atoms at rest. Velocities are for the γ ray of 23.87 keV. The splitting has the sign of eQVzz, for the excited level's tabulated quadrupole moment Q of −132 mb (Stone, IAEA, INDC(NDS)-0833, 2021).", "The isomer shift is against CaSnO₃ or SnO₂, from the density at the nucleus by a straight line that is fitted to the measured shifts of 27 sites. How well it ranks similar crystals hasn't been tested.", "Spin–orbit coupling is left out, which can move the gradients at and beside Au and Sn. In our tests it moved some heavy elements' by next to nothing, and Bi's in Bi₂Se₃ by over half."], "structure": {"cell": {"a": 6.791}, "sites": [["Cu", "12b", 0.1085, 0.119, 0.8536], ["Au", "4a", 0.5148, 0.5148, 0.5148], ["Sn", "4a", 0.2535, 0.2535, 0.2535]], "relaxed_in": "r²SCAN", "starting_structure": "a calculated one from the Materials Project"}, "values": {"sites": {"Sn": {"isomer_shift_mm_per_s": 1.83, "quadrupole_splitting_mm_per_s": -0.6, "Vzz_1e21_V_per_m2": 7.23, "asymmetry": 0, "Vzz_axis": "along ⟨111⟩"}}}, "ground_state": {"method": "r²SCAN", "program": "dft", "energy_above_hull_meV_per_atom": 176, "magnetic_order": "none"}, "notes_on_the_results": {"notes": ["By Löwdin's projections, Sn's valence shell holds 1.58 s and 3.24 p electrons, of which the p orbital along the axis of Vzz holds 1.05 electrons, and the two across it 1.10 each on average. These counts move charge from anions to cations, so they compare only between sites with like neighbours, and to about 0.03 electron. In our tests an imbalance of under 0.2 electron followed the gradient poorly. In a few test crystals an s electron was worth about +3.6 mm/s of shift, and a p electron −0.4."]}, "run_times": {"this_property": ["r²SCAN single point with electric field gradients (20 atoms, 686 k-points): 39 s on 16 vCPUs (AMD EPYC).", "r²SCAN single point with electric field gradients (20 atoms, 250 k-points): 51 s on 4 vCPUs (AMD EPYC).", "r²SCAN single point (20 atoms, 250 k-points): 89 s on 4 vCPUs (AMD EPYC).", "Together these used 20 vCPU-minutes."]}}